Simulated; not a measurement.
{"conductor": "Mo (bcc)", "boundary": "Σ5 (310)[001] symmetric tilt boundary", "disorientation_deg": 36.9, "guest": "Cl", "series": ["The resistance that guests add to the Σ5 (310)[001] symmetric tilt boundary of Mo (bcc)", "The resistance that Cl adds to conductors' grain boundaries"], "method": "Landauer transmission at zero bias between two semi-infinite perfect crystals, from plane-wave PAW DFT in our DFT code, in r²SCAN, PBEsol and LAK (the meta-GGA of Lebeda, Aschebrock and Kümmel), all on one structure. The junction's potential comes from a slab of 49 atoms, with about 15 Å or more of each crystal, k-points that span 38 Å or more, a Gaussian smearing of 0.1 eV and no search for lower electronic states. Each crystal's potential comes from a bulk run of its own. The plane waves fade out smoothly around 450 eV in r²SCAN, 390 eV in PBEsol and 570 eV in LAK. The conductance per area, G, is averaged over the electrons' energies at 300 K, with the atoms at rest, and is summed over 1,667 inequivalent k-points in r²SCAN, which the program refined. With G₁ and G₂ the perfect crystals' ballistic conductances, the specific resistance is 1/G − (1/G₁ + 1/G₂)/2, a formula that takes the arriving electrons' directions to be randomised. 1 fΩ m² is 10⁻¹⁵ Ω m². Those sizes and methods are of the cell with 6.37 guests per nm². The clean boundary has the same cutoffs, in its own repeat.", "structure_found_by": "The clean boundary is flat, ordered and at 0 K. 1,734 trials on interatomic potentials, ranked by the learned potential PET-MAD, proposed its forms. r²SCAN relaxed the best in a periodic bicrystal, whose boundaries are about 13 Å apart, and this is the lowest that ended soundly, or the simplest that ties with it. It was then set between two perfect crystals at r²SCAN's lattice, which were held at the offset of that bicrystal's grains, and r²SCAN relaxed the 19 Å between them again, in a slab with about 7 Å or more of each. At 1.27 guests per nm², a learned potential proposed the guest's sites, r²SCAN relaxed 7 of them, and the lowest sound one was taken. Each denser cell starts from that site in a smaller repeat, with no new search, so it needn't be the lowest form at its coverage, and whether it would form wasn't calculated. Every cell was relaxed as a bicrystal with guests at one of its two boundaries, whose grains could part and slide, and then between perfect crystals as the clean one was. The guests are an ordered array, and not a random one. The dilute guest had no moment over 0.1 μB, so no cell has spin.", "tests": "On 15 ordered grain boundaries in 11 conductors, 25 Å of each crystal in the slab changed the resistance by at most 0.5%. Relaxing a region about 10 Å thicker around each of those boundaries changed its resistance by at most 2%. As a second code, SIESTA with TBtrans repeated 200 of our smaller ordered boundaries in PBEsol, on the same structures and by the same formula. Of those, 95 had a guest, and 183 were drawn at random. It gave no result on 2 more. Our DFT code's whole resistance differed from SIESTA's by a median 1.3%, and by at most 20%. In seven null tests, in which the guest was the host's own atom in a shaken supercell, the resistance came within 1.5% of the clean boundary's, and our margin for a real change is twice that. Without the refined run, what the guests add in the main method moved by a median 0.2% of the clean boundary's resistance, and by at most 3%, in 51 cells of 19 cases. A null test at copper's coherent twin was then 3.6% off, so without that run the margin is 7% at a boundary that reflects under a tenth.", "lab_check": "We found no usable measurement of what a known amount of an impurity adds to a boundary's resistance. On elemental metals' clean boundaries this method missed its lab check, as in earlier studies, since real polycrystals resisted up to several times as much.", "the_dilute_site": {"about": "In r²SCAN, PBEsol and RPBE, on r²SCAN's structures, scaled to each method's lattice, at a fixed length and at 0 K. A negative energy favours the boundary over the guest's lowest site in the bulk. In 20 tests, twice the area moved such an energy by about 0.04 eV on average (3 to 6% of the mean size), and by 0.2 eV at most. The lab check above isn't of these energies.", "sort": "in place of Mo", "distance_from_the_boundary's_plane_A": 0.81, "segregation_energy_eV": {"r²SCAN": -1.8, "PBEsol": -1.56, "RPBE": -1.55}}, "by_coverage": [{"guests_per_nm2": 1.27, "guests'_spacing_along_their_rows_and_between_those_A": [9.3, 8.4], "doubts": ["Some of these results are doubtful; see the notes after them."], "results": {"r²SCAN": {"specific_resistance_fOhm_m2": 0.861, "conductance_per_fOhm_m2": 0.5965, "perfect_crystal's_ballistic_conductance_per_fOhm_m2": 1.23, "percent_of_channels_reflected": 51.4, "program's_estimate_of_the_k_sum's_error_in_the_conductance_percent": 0.8}, "PBEsol": {"specific_resistance_fOhm_m2": 0.822, "conductance_per_fOhm_m2": 0.6204, "perfect_crystal's_ballistic_conductance_per_fOhm_m2": 1.27, "percent_of_channels_reflected": 51.0, "program's_estimate_of_the_k_sum's_error_in_the_conductance_percent": 0.9}, "LAK": {"specific_resistance_fOhm_m2": 0.908, "conductance_per_fOhm_m2": 0.57, "perfect_crystal's_ballistic_conductance_per_fOhm_m2": 1.18, "percent_of_channels_reflected": 51.8, "program's_estimate_of_the_k_sum's_error_in_the_conductance_percent": 0.7}}, "clean_boundary's_specific_resistance_fOhm_m2": {"r²SCAN": 0.668, "PBEsol": 0.638, "LAK": 0.703}, "added_resistance_fOhm_m2": {"r²SCAN": 0.193, "PBEsol": 0.184, "LAK": 0.205}, "added_as_percent_of_the_clean": {"r²SCAN": 29, "PBEsol": 29, "LAK": 29}, "agreement": "All 3 methods with a value have it raise the resistance, by 29%.", "in_r²SCAN": {"guest's_neighbours_within_1.25_times_its_shortest_bonds_A": {"Mo": [2.46, 2.46, 2.52, 2.52, 2.55, 2.61]}, "widening_over_the_clean_boundary_A": -0.01, "grains'_slide_from_the_start_A": 0.09, "largest_change_in_a_distance_under_3.5_A_from_the_start_A": 0.07, "guest's_Bader_charge_e": -0.83}, "notes_on_the_results": {"doubts": ["In r²SCAN and PBEsol and LAK this cell or the clean one lacks the second, refined self-consistent run, so their difference is less sure."]}}, {"guests_per_nm2": 3.19, "guests'_spacing_along_their_rows_and_between_those_A": [5.2, 6.0], "doubts": ["Some of these results are doubtful; see the notes after them."], "results": {"r²SCAN": {"specific_resistance_fOhm_m2": 0.894, "conductance_per_fOhm_m2": 0.5849, "perfect_crystal's_ballistic_conductance_per_fOhm_m2": 1.23, "percent_of_channels_reflected": 52.3, "program's_estimate_of_the_k_sum's_error_in_the_conductance_percent": 0.7}, "PBEsol": {"specific_resistance_fOhm_m2": 0.859, "conductance_per_fOhm_m2": 0.6066, "perfect_crystal's_ballistic_conductance_per_fOhm_m2": 1.27, "percent_of_channels_reflected": 52.1, "program's_estimate_of_the_k_sum's_error_in_the_conductance_percent": 0.7}, "LAK": {"specific_resistance_fOhm_m2": 0.945, "conductance_per_fOhm_m2": 0.5588, "perfect_crystal's_ballistic_conductance_per_fOhm_m2": 1.18, "percent_of_channels_reflected": 52.8, "program's_estimate_of_the_k_sum's_error_in_the_conductance_percent": 0.7}}, "clean_boundary's_specific_resistance_fOhm_m2": {"r²SCAN": 0.668, "PBEsol": 0.638, "LAK": 0.703}, "added_resistance_fOhm_m2": {"r²SCAN": 0.226, "PBEsol": 0.221, "LAK": 0.242}, "added_as_percent_of_the_clean": {"r²SCAN": 34, "PBEsol": 35, "LAK": 34}, "agreement": "All 3 methods with a value have it raise the resistance, by 34% to 35%.", "in_r²SCAN": {"guest's_neighbours_within_1.25_times_its_shortest_bonds_A": {"Mo": [2.37, 2.42, 2.46, 2.48, 2.51, 2.89]}, "widening_over_the_clean_boundary_A": -0.05, "grains'_slide_from_the_start_A": 0.3, "largest_change_in_a_distance_under_3.5_A_from_the_start_A": 0.29, "guest's_Bader_charge_e": -0.83}, "notes_on_the_results": {"doubts": ["In r²SCAN and PBEsol and LAK this cell or the clean one lacks the second, refined self-consistent run, so their difference is less sure."]}}, {"guests_per_nm2": 6.37, "guests'_spacing_along_their_rows_and_between_those_A": [3.2, 5.0], "doubts": ["Some of these results are doubtful; see the notes after them."], "results": {"r²SCAN": {"specific_resistance_fOhm_m2": 1.43, "conductance_per_fOhm_m2": 0.4458, "perfect_crystal's_ballistic_conductance_per_fOhm_m2": 1.23, "percent_of_channels_reflected": 63.7, "program's_estimate_of_the_k_sum's_error_in_the_conductance_percent": 0.8}, "PBEsol": {"specific_resistance_fOhm_m2": 1.37, "conductance_per_fOhm_m2": 0.4621, "perfect_crystal's_ballistic_conductance_per_fOhm_m2": 1.26, "percent_of_channels_reflected": 63.5, "program's_estimate_of_the_k_sum's_error_in_the_conductance_percent": 0.8}, "LAK": {"specific_resistance_fOhm_m2": 1.51, "conductance_per_fOhm_m2": 0.4252, "perfect_crystal's_ballistic_conductance_per_fOhm_m2": 1.19, "percent_of_channels_reflected": 64.1, "program's_estimate_of_the_k_sum's_error_in_the_conductance_percent": 0.8}}, "clean_boundary's_specific_resistance_fOhm_m2": {"r²SCAN": 0.668, "PBEsol": 0.638, "LAK": 0.703}, "added_resistance_fOhm_m2": {"r²SCAN": 0.76, "PBEsol": 0.736, "LAK": 0.805}, "added_as_percent_of_the_clean": {"r²SCAN": 114, "PBEsol": 115, "LAK": 114}, "agreement": "All 3 methods with a value have it raise the resistance, by 114% to 115%.", "in_r²SCAN": {"guest's_neighbours_within_1.25_times_its_shortest_bonds_A": {"Mo": [2.41, 2.46, 2.47, 2.47, 2.52]}, "widening_over_the_clean_boundary_A": -0.08, "grains'_slide_from_the_start_A": 0.65, "largest_change_in_a_distance_under_3.5_A_from_the_start_A": 0.26, "guest's_Bader_charge_e": -0.79}, "notes_on_the_results": {"doubts": ["From its start at the searched site the grains slid by 0.7 Å, and neighbours' distances changed by up to 0.3 Å. So the boundary has changed its form, and the added resistance includes that.", "In r²SCAN and PBEsol and LAK this cell or the clean one lacks the second, refined self-consistent run, so their difference is less sure."]}}], "the_boundary": {"about": "In r²SCAN, for the clean boundary in the periodic bicrystal. A bond joins atoms within 3.8 Å. An atom is disturbed if its neighbours lie, as a root mean square, over a tenth of the shortest bond from their places in either grain.", "lattice_constants_A": [3.151, 3.151, 3.151], "energy_J_m2": 1.835, "excess_volume_A3_per_A2": 0.24, "repeat's_area_A2": 15.7, "the_boundary's_plane_is": "no mirror or glide plane", "disturbed_atoms_per_nm2": 31.9, "net_bonds_missing_per_nm2": 12.7, "shortest_distances_A": {"bicrystal": {"Mo–Mo": 2.53}, "bulk": {"Mo–Mo": 2.73}}}, "structure_at_6.37_guests_per_nm2": {"guest's_place_among_the_atoms_between_counted_from_0": 8, "repeat_in_the_plane_A": [[3.1508, 0.0, 0.0], [1.5754, 4.9818, 0.0]], "lower_crystal": {"fills_the_heights_below_A": 3.612, "vectors_A": [[3.1508, 0.0, 0.0], [-1.5754, 4.9818, 0.0], [-1.5754, 1.9927, 0.9964]], "atoms_A": [["Mo", 1.272, 3.479, 7.099]]}, "atoms_between_A": [["Mo", 1.272, 2.484, 4.109], ["Mo", 2.848, 4.48, 5.117], ["Mo", 2.849, 1.481, 6.096], ["Mo", 1.273, 3.472, 7.105], ["Mo", 1.274, 0.479, 8.102], ["Mo", 2.85, 2.491, 9.072], ["Mo", 4.425, 4.501, 10.101], ["Mo", 1.275, 1.5, 10.961], ["Cl", 1.276, 3.442, 12.387], ["Mo", 2.852, 0.758, 13.262], ["Mo", 2.852, 3.53, 14.287], ["Mo", 1.277, 1.512, 15.231], ["Mo", 4.429, 4.53, 16.262], ["Mo", 2.853, 2.561, 17.229], ["Mo", 1.278, 0.572, 18.221], ["Mo", 1.279, 3.559, 19.231], ["Mo", 2.854, 1.561, 20.221], ["Mo", 2.854, 4.551, 21.215], ["Mo", 1.279, 2.56, 22.222]], "upper_crystal": {"fills_the_heights_above_A": 22.715, "vectors_A": [[-3.1508, 0.0, 0.0], [1.5754, -4.9818, 0.0], [1.5754, -1.9927, 0.9964]], "atoms_A": [["Mo", 1.28, 3.555, 19.228]]}}, "run_times": ["r²SCAN relaxation between two leads, in our DFT code, 2 runs (33 atoms): 31 to 85 s each on 16 vCPUs (AMD EPYC).", "r²SCAN relaxation of a bicrystal and its third vector, in our DFT code, 2 runs (130 atoms): 11 to 17 s each on one H200.", "r²SCAN relaxation between two leads, in our DFT code, 2 runs (66 to 165 atoms): 18 to 24 s each on one H200.", "r²SCAN transmission in our DFT code (245 atoms): 305 s on one H100.", "PBEsol transmission in our DFT code, 2 runs (98 to 245 atoms): 2,211 to 7,660 s each on 32 vCPUs (Intel Xeon).", "LAK transmission in our DFT code (245 atoms): 350 s on one H200.", "r²SCAN transmission in our DFT code, 2 runs (49 atoms): 608 to 1,198 s each on 16 vCPUs (AMD EPYC, Intel Xeon).", "PBEsol transmission in our DFT code, 2 runs (49 atoms): 578 to 1,050 s each on 16 vCPUs (AMD EPYC, Intel Xeon).", "LAK transmission in our DFT code, 2 runs (49 atoms): 838 to 961 s each on 16 vCPUs (AMD EPYC).", "r²SCAN relaxation of a bicrystal and its third vector, in our DFT code, 4 runs (26 to 52 atoms): 18 to 131 s each on 16 vCPUs (AMD EPYC).", "r²SCAN transmission in our DFT code (98 atoms): 1,277 s on 32 vCPUs (Intel Xeon).", "LAK transmission in our DFT code (98 atoms): 3,829 s on 32 vCPUs (Intel Xeon)."]}